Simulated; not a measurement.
{"material": "amorphous Y₇₀Zr₁₆Hf₁₄ oxide", "family": "amorphous high-κ oxides", "design": {"base": "Y", "second": "Hf", "second_percent": 14, "third": "Zr", "third_percent": 16, "fourth": null, "fourth_percent": 0, "nitrogen": 0}, "nominal_atomic_percent": {"Hf": 5.28, "O": 62.26, "Y": 26.42, "Zr": 6.04}, "method": "The learned potential PET-MAD-S 1.6 cooled 6 melts of about 98 atoms (starting temperature 3600 to 4100 K) at 78 to 740 K/ps, with its pressure corrected to DFT's, to 45% of their starting temperature, and then to 300 K in a few ps. r²SCAN+rVV10 then relaxed each glass's atoms and volume at 0 K. Springs kept the hot anions from pairing. So fast a quench leaves more disorder than a real glass has, and the composition may really crystallise or unmix. VASP then calculated the cells in r²SCAN+rVV10 at one k-point, without spin. A cell counts as relaxed if no force is over 0.15 eV/Å. A learned potential proposes how the ions follow a strain or a field, and directions in which it slides are pinned. That can leave one cell's modulus a fifth too high. The moduli are Voigt's averages, an upper bound. Neighbours are counted within 1.32 times the cation's usual distance to its three nearest anions, and their means are over the cations. The mean bond length averages each kind of bond's median. The formation energy is from the elements' crystals and molecules, whose runs had their own cutoff and k-meshes, with no correction. The electrons' responses are plain r²SCAN's. The spectrum is of independent electrons on a finer mesh, with the empty bands raised by HSE06's shift. Tauc's line is fitted where α is 30,000 to 200,000 per cm, and no gap is given where it ends well below the cells' lowest transitions. The index is at 633 nm, from ε∞ in a finite field, with that spectrum's dispersion.", "check_against_measurements": {"summary": "Against measurements on dense films and bulk glasses of oxides and oxynitrides, this method's mean error, and its root-mean-square error in a change, were: density 1% low and 5% (45 cases); Young's modulus 18% low and 21% (29 cases); index 1% high and 3% (34 cases); dielectric constant κ 3% low and 37% (76 cases); Tauc gap 13% low and 23% (31 cases, and 1 with no value). Over amorphous materials of all sorts, they were 1% high and 2% for 50 bond lengths, and 1% high and 13% for 53 coordination numbers. No formation energy or thermal conductivity was compared.", "properties": {"density": {"bar": "met", "least_change_taken_as_resolved": "12%"}, "Young's modulus": {"bar": "missed, with an error in a change of 21% (23% among films), against a bar of 11% and 64% for predicting no change", "least_change_taken_as_resolved": "26%"}, "refractive index": {"bar": "missed, with an error in a change of 4.1% among films, against a bar of 3.5% and 19% for predicting no change", "least_change_taken_as_resolved": "7%"}, "dielectric constant κ": {"bar": "missed, with an error in a change of 37% (45% among films), against a bar of 15% and 90% for predicting no change", "least_change_taken_as_resolved": "57%"}, "Tauc gap": {"bar": "missed, with an error in a change of 23%, against a bar of 9% and 39% for predicting no change", "least_change_taken_as_resolved": "26%"}, "mean bond length": {"bar": "missed, with an error in a change of 2.7% among films, against a bar of 2% and 22% for predicting no change", "least_change_taken_as_resolved": "4%"}, "mean coordination number": {"bar": "missed, with an error in a change of 13% (15% among films), against a bar of 10% and 69% for predicting no change", "least_change_taken_as_resolved": "17%"}}}, "density_g_per_cm3": {"mean": 5.933, "standard_error": 0.022, "cells": 6}, "youngs_modulus_gpa": {"mean": 121.949, "standard_error": 8.152, "cells": 6}, "refractive_index": {"mean": 2.054, "standard_error": 0.006, "cells": 4}, "static_dielectric_constant": {"mean": 23.118, "standard_error": 0.957, "cells": 4}, "tauc_gap_ev": {"mean": 5.33, "standard_error": 0.057, "cells": 4}, "mean_coordination": {"mean": 6.417, "standard_error": 0.031, "cells": 6}, "mean_bond_length_angstrom": {"mean": 2.248, "standard_error": 0.002, "cells": 6}, "formation_energy_ev_per_atom": {"mean": -3.8, "standard_error": 0.011, "cells": 6}, "reuss_lower_bound_on_youngs_modulus_gpa": 100.491, "neighbours": {"Hf": {"O": {"number": 6.0, "median_distance_angstrom": 2.087}}, "O": {"Hf": {"number": 0.505, "median_distance_angstrom": 2.087}, "Y": {"number": 2.788, "median_distance_angstrom": 2.306}, "Zr": {"number": 0.595, "median_distance_angstrom": 2.115}}, "Y": {"O": {"number": 6.577, "median_distance_angstrom": 2.306}}, "Zr": {"O": {"number": 6.083, "median_distance_angstrom": 2.115}}}, "spectrum": {"note": "Near and below the gap it includes the defect states that so fast a quench leaves.", "photon_energy_ev": [4.3, 4.8, 5.3, 5.8, 6.3, 6.8, 7.3, 7.8, 8.3], "epsilon_2": [0.0, 0.0, 0.039, 0.337, 1.252, 2.57, 3.765, 4.585, 5.057]}, "notes_on_the_results": {"remarks": ["4 of the 6 melts showed Bragg peaks at first, and ended amorphous only when cooled again, faster.", "HSE06's highest filled and lowest empty levels at Γ, which may be a defect's, lie 5.24, 5.05, 5.10, 4.99 eV apart in the cells. It puts the six levels on each side of the gap 1.09 eV further apart, on average, than r²SCAN does.", "Tauc's line is fitted to the cells' mean r²SCAN spectrum of independent electrons, raised by that much, where α is 30,000 to 200,000 cm⁻¹. α first reaches 10,000 cm⁻¹ at 5.50 eV and 100,000 cm⁻¹ at 6.15 eV.", "The cells' own indices are 2.061, 2.058, 2.059, 2.037, and those cells' mean density is 5.959 g/cm³."]}, "run_times": ["melt and quench on the learned potential PET-MAD-S 1.6 (with VASP's single points, to correct its pressure), 6 runs (98 to 101 atoms): 7,361 to 13,217 s each on 4 vCPUs (AMD EPYC).", "r²SCAN+rVV10 relaxation in VASP, 6 runs (98 to 101 atoms): 458 to 874 s each on 16 vCPUs (AMD EPYC).", "r²SCAN response to a field in VASP, 4 runs (98 to 101 atoms): 2,199 to 2,525 s each on 16 vCPUs (AMD EPYC).", "r²SCAN+rVV10 force constants in VASP, 4 runs (98 to 101 atoms): 825 to 919 s each on 16 vCPUs (AMD EPYC).", "r²SCAN+rVV10 elastic constants in VASP, 6 runs (98 to 101 atoms): 1,203 to 2,066 s each on 16 vCPUs (AMD EPYC).", "HSE06 levels in VASP, 4 runs (98 to 101 atoms): 204 to 526 s each on 16 vCPUs (AMD EPYC, Intel Xeon).", "r²SCAN optical spectrum in VASP, 4 runs (98 to 101 atoms): 588 to 1,241 s each on 16 vCPUs (AMD EPYC, Intel Xeon)."]}